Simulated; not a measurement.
{"formula": "ThBrF3", "space_group": "Pnma", "property": "spin–orbit splittings at the band edges", "method": {"name": "r²SCAN with spin–orbit coupling", "program": "dft", "known_error": "In our tests on 11 semiconductors with no atom heavier than tellurium, r²SCAN's split-off energies were typically 5% under the measured ones (in Carrier and Wei, arXiv:cond-mat/0403409), while its gaps are usually too narrow, and its spin splittings have had only one test against measurement (Sakano et al., arXiv:1205.3005)."}, "notes": ["The bands, and so the gap, were made self-consistent with spin–orbit coupling, with no atom moved.", "The crystal has an inversion, which with time reversal keeps every level twofold, so no band's spins are split.", "The remaining notes are on the crystal's structure and ground state.", "The gap of a halide in r²SCAN is typically 25 to 35% too narrow, by our tests."], "structure": {"cell": {"a": 8.342, "b": 4.015, "c": 10.416}, "sites": [["Th", "4c", 0.1232, 0.25, 0.1515], ["Br", "4c", 0.1759, 0.25, 0.5017], ["F", "4c", 0.0357, 0.25, 0.9319], ["F", "4c", 0.3843, 0.25, 0.2405], ["F", "4c", 0.3566, 0.25, 0.7605]], "relaxed_in": "r²SCAN", "starting_structure": "a calculated one from the Alexandria database"}, "values": {"r²SCAN_gap_without_the_coupling_eV": 3.92, "r²SCAN_gap_with_the_coupling_eV": 3.85, "valence_top_at": "Γ", "conduction_bottom_at": "Γ", "valence_spin_splitting_meV": 0, "valence_spin_splitting_coefficient_α_eV_Å": 0, "conduction_spin_splitting_meV": 0, "conduction_spin_splitting_coefficient_α_eV_Å": 0}, "ground_state": {"method": "r²SCAN", "program": "dft", "energy_above_hull_meV_per_atom": 0, "magnetic_order": "none"}, "notes_on_the_results": {"notes": ["Without the coupling, neither edge is a threefold level that lies clear of the other bands, so no split-off energy is given."]}, "run_times": {"this_property": ["r²SCAN+SOC single point with band energies (20 atoms, 36 k-points, with a search for the band edges over many further k-points): 14 s on 16 vCPUs (AMD EPYC)."]}}